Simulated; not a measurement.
{"formula": "SrZrTeO6", "space_group": "P312", "property": "effective masses", "method": {"name": "r²SCAN without spin–orbit coupling or phonons, as the bare bands' conductivity masses, averaged over each edge's carriers at 300 K", "program": "The DFT code and BoltzTraP2 26.3.1", "known_error": "We have no test on bands as narrow as its holes', whose masses depend strongly on the functional, and whose real carriers often hop as small polarons, while in our tests the electrons' masses of 12 semiconductors were 8% off HSE06's."}, "notes": ["A carrier's mass is the harmonic mean over directions.", "The distance to the next band is the least at one k-point, among the states within 0.1 eV of the edge.", "The remaining notes are on the crystal's structure and ground state.", "The gap in r²SCAN is typically 20 to 30% too narrow, by our tests."], "structure": {"cell": {"a": 5.414, "c": 5.272}, "sites": [["Sr", "1a", 0, 0, 0], ["Zr", "1d", "1/3", "2/3", 0.5], ["Te", "1f", "2/3", "1/3", 0.5], ["O", "6l", 0.3885, 0.0238, 0.7062]], "relaxed_in": "r²SCAN", "starting_structure": "a calculated one, made by putting other elements into a structure from the Materials Project or the Crystallography Open Database and relaxing it with the learned potential PET-OMat"}, "values": {"electron_mass_mₑ": 0.61, "electron_masses_by_direction_mₑ": {"in the ab plane": 0.53, "along c": 0.91}, "electron_density_of_states_mass_mₑ": 0.61, "effective_density_of_conduction_states_at_300_K_per_cm3": 1.2e+19, "conduction_bottom_at": "Γ", "distance_to_the_next_conduction_band_eV": 2.5, "hole_mass_mₑ": 8.6, "hole_masses_by_direction_mₑ": {"in the ab plane": 8.2, "along c": 9.7}, "hole_density_of_states_mass_mₑ": 14, "effective_density_of_valence_states_at_300_K_per_cm3": 1.3e+21, "valence_top_at": "M", "distance_to_the_next_valence_band_eV": 0.1}, "ground_state": {"method": "r²SCAN", "program": "dft", "energy_above_hull_meV_per_atom": 25, "magnetic_order": "none"}, "run_times": {"this_property": ["r²SCAN single point with band energies, 3 runs (9 atoms, 81 k-points): from 10 s (bands at 53 k-points) to 26 s (bands at 187 k-points) on 4 vCPUs (AMD EPYC), summing to 47 s.", "r²SCAN single point with band energies, 2 runs (9 atoms, 81 k-points, bands at 320 k-points): 9 to 14 s each on 16 vCPUs (AMD EPYC).", "BoltzTraP2, band interpolation and Boltzmann transport (9 atoms, 5 bands, 265 irreducible k-points): 8 s on 4 vCPUs (AMD EPYC).", "Together these used 9.8 vCPU-minutes."]}}